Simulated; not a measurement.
{"formula": "CaYCuTeSe2", "space_group": "Cmcm", "property": "point defect", "of": {"defect": "Se vacancy"}, "method": {"name": "HSE06 supercell at one k-point, with the atoms held where r²SCAN+rVV10 left them after a search in PBEsol, and corrected for its size", "program": "VASP 6.6.1, with our DFT code for the band gap and the permittivities, and pydefect 0.10.1 for the correction", "known_error": "Seven anion vacancies' levels were 0.5 eV from measured ones on average."}, "notes": ["Charges from +2 to 0 were calculated, in a supercell of 60 atoms whose images lie 11.1 Å apart. There, at one mean-value k-point, away from Γ, VASP relaxed six defect structures with PBEsol, and then, with r²SCAN+rVV10, the best at each charge that the defect held. A relaxation stops, often at its first step in the second functional, once it is predicted to gain under 4 meV more in the first or 8 meV in the second, and that gain is counted. One that runs out of steps may have up to 50 meV left. The size correction (after Kumagai and Oba) uses a static permittivity of 13.1 to 17.3 by axis.", "The remaining notes are on the crystal's structure and ground state.", "r²SCAN+rVV10 puts Cu's and Ag's filled d levels too high, so such a compound's gap is typically 0.6 to 1.1 eV too narrow, and can close."], "caution": "Some of these results are doubtful; see the notes after them.", "values": {"host_band_gap_eV": 1.47, "stable_charges": [2, 1, 0], "further_charges_may_be_stable": true, "transition_levels": [{"charges": "+2/+1", "above_valence_band_eV": 0.56, "below_conduction_band_eV": 0.91}, {"charges": "+1/0", "above_valence_band_eV": 0.7, "below_conduction_band_eV": 0.77}]}, "structure": {"cell": {"a": 4.034, "b": 13.549, "c": 11.07}, "sites": [["Ca", "4c", 0, 0.2187, 0.25], ["Y", "4a", 0, 0, 0], ["Cu", "4c", 0, 0.5242, 0.25], ["Te", "4c", 0, 0.9013, 0.25], ["Se", "8f", 0, 0.3648, 0.5766]], "relaxed_in": "r²SCAN+rVV10", "starting_structure": "a calculated one from the Open Quantum Materials Database"}, "ground_state": {"method": "r²SCAN+rVV10", "program": "our DFT code", "energy_above_hull_meV_per_atom": 41, "magnetic_order": "none"}, "notes_on_the_results": {"notes": ["VASP then ran HSE06 on three of the defect's structures and on the perfect cell, with the atoms held. Those are the states that were stable in r²SCAN or might become so, and the hybrid hasn't tested any other charge. The valence-band top is the perfect cell's highest level, moved by r²SCAN's step from its k-point to the true top, and the gap of 1.5 eV is HSE06's by our DFT code. These values leave out spin–orbit coupling, which narrows the ground state's gap by 0.07 eV.", "As the Fermi level rises through the gap, the defect's charge goes from +2 to +1, then 0. (+2/+1) lies 0.56 eV above the valence-band top and 0.91 eV below the conduction-band bottom. (+1/0) lies 0.70 eV above the valence-band top and 0.77 eV below the conduction-band bottom. No negative state was found to be stable in the gap.", "Counting from the valence-band top, the study from r²SCAN+rVV10's energies, in the same gap, has (+2/+1) at 0.43 eV; (+1/0) at 0.55 eV.", "At a charge of +2, its nearest Cu (at first 2.44 Å away) moves about 0.75 Å outwards, and its 2 nearest Y (at first 2.85 Å away) move about 0.25 Å outwards. At a charge of +1, with one unpaired electron and 62% of the atoms' spin on two Y and one Cu, its nearest Cu (at first 2.44 Å away) moves about 0.1 Å inwards, and its 2 nearest Y (at first 2.85 Å away) move about 0.1 Å outwards. At a charge of 0, its nearest Cu (at first 2.44 Å away) moves about 0.6 Å inwards, and its 2 nearest Y (at first 2.85 Å away) move by under 0.05 Å on average.", "No run was made at a negative charge, since the search stops where PBEsol shows no level of the defect's own for more electrons, so such a state isn't ruled out.", "The charge +1 is stable by only 0.07 eV, which is within this method's error, so it may not be stable at all."]}, "run_times": {"this_property": ["Our DFT code, r²SCAN single point, 2 runs (12 atoms): 12 s (40 k-points) and 36 s (144 k-points) on 4 vCPUs (AMD EPYC).", "Our DFT code, r²SCAN single point with band energies, 2 runs (12 atoms, 40 k-points): 16 s (bands at 4 k-points) and 27 s (bands at 52 k-points) on 4 vCPUs (AMD EPYC).", "Our DFT code, HSE06 single point with band energies (12 atoms, 81 k-points, bands at 1 k-point): 2.6 min on 16 vCPUs (AMD EPYC).", "Our DFT code, r²SCAN single point with band energies (12 atoms, 96 k-points, bands at 4 k-points): 21 s on 4 vCPUs (Intel Xeon).", "Our DFT code, r²SCAN DFPT Γ-point phonons, permittivity and Born charges with their ground state (12 atoms, 96 k-points, further k-points of its own for the field's response): 2.7 min on 16 vCPUs (Intel Xeon).", "pydefect, finite-size charge corrections, 8 runs: 2 to 3 s each on 4 vCPUs, summing to 20 s.", "Its runs, timed or not, include those on the perfect crystal, and the semilocal search for the defect's structures."]}}